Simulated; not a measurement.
{"formula": "Ni10Ga6B", "space_group": "P-31m", "property": "electric field gradients and quadrupole couplings", "method": {"name": "r²SCAN", "program": "our DFT code", "known_error": "In our tests on 74 crystals, 83 quadrupole couplings of various elements lay typically 10% from the measured ones, and within 25% four times in five, though small ones can be far off."}, "notes": ["The gradients are for atoms at rest. Vzz is the tensor's principal value of largest size. A coupling is the size of eQVzz/h, for the isotope's tabulated quadrupole moment Q (Stone, IAEA, INDC(NDS)-0833, 2021). A site's number counts its element's sites in the structure's order."], "caution": "Some of these results are doubtful; see the notes after them.", "structure": {"cell": {"a": 6.842, "c": 4.817}, "sites": [["Ni", "2c", "1/3", "2/3", 0], ["Ni", "2d", "1/3", "2/3", 0.5], ["Ni", "6k", 0.227, 0, 0.2599], ["Ga", "6k", 0.4021, 0, 0.7517], ["B", "1a", 0, 0, 0]], "relaxed_in": "r²SCAN", "starting_structure": "a calculated one from the Alexandria database"}, "values": {"sites": {"Ni1": {"Vzz_1e21_V_per_m2": -6.44, "asymmetry": 0.0, "isotope": "61Ni", "quadrupole_coupling_size_MHz": 25.2, "highest_NQR_line_MHz": 12.6}, "Ni2": {"Vzz_1e21_V_per_m2": -6.2, "asymmetry": 0.0, "isotope": "61Ni", "quadrupole_coupling_size_MHz": 24.3, "highest_NQR_line_MHz": 12.1}, "Ni3": {"Vzz_1e21_V_per_m2": 2.11, "asymmetry": 0.62, "isotope": "61Ni", "quadrupole_coupling_size_MHz": 8.25, "highest_NQR_line_MHz": 4.38}, "Ga": {"Vzz_1e21_V_per_m2": -6.1, "asymmetry": 0.93, "Vzz_axis": "at right angles to c", "isotope": "69Ga", "quadrupole_coupling_size_MHz": 25.2, "highest_NQR_line_MHz": 14.3}, "B": {"Vzz_1e21_V_per_m2": -0.54, "asymmetry": 0.0, "isotope": "11B", "quadrupole_coupling_size_MHz": 0.532, "highest_NQR_line_MHz": 0.266}}}, "ground_state": {"method": "r²SCAN", "program": "our DFT code", "energy_above_hull_meV_per_atom": 57, "magnetic_order": "none"}, "notes_on_the_results": {"notes": ["By Löwdin's projections, Ga's p orbital along the axis of Vzz holds 0.92 electrons, and the two across it 0.82 each on average. These counts move charge from anions to cations, so they compare only between sites with like neighbours, and to about 0.03 electron. In our tests an imbalance of under 0.2 electron followed the gradient poorly.", "The gradient at Ni1, Ni2 and Ni3 is less sure than the known error says. In our repeats of gradients over 0.3 × 10²¹ V/m² that passed our other checks, our DFT code's and VASP's sizes differed by over a quarter at 17 of 48 sites of Ni and 12 of 44 of Ir, against 4% of all others.", "At Ni1, Ni2, Ni3 and B, a coarser mesh of k-points may change the gradient by up to a quarter, or by 0.04 × 10²¹ V/m² where it is small.", "Where the asymmetry is near 1, Vzz's sign and axis say little."]}, "run_times": {"this_property": ["Our DFT code, r²SCAN single point with electric field gradients, 2 runs (17 atoms): 23 s (640 k-points) and 64 s (1,300 k-points) on 16 vCPUs (Intel Xeon).", "Our DFT code, r²SCAN single point (17 atoms, 640 k-points): 42 s on 16 vCPUs (Intel Xeon).", "Together these used 34 vCPU-minutes."]}}